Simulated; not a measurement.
{"formula": "Ba3Nb2MoO9", "space_group": "P-3m1", "property": "Raman spectrum", "method": {"name": "harmonic modes at Γ, from force constants by displacements in r²SCAN+U", "program": "The DFT code, with our own scripts for the modes and their symmetries", "known_error": "In our tests on 8 metals, half of 23 measured Raman lines were met within 2.1%, but three were 13 to 15% off."}, "notes": ["Only a few kinds of bond are examined in naming a mode's motion, so it may also stretch others.", "The lines' areas aren't calculated.", "Scattering by magnons is left out.", "The k-points can move a metal's low modes far: in our tests a denser mesh raised one by half in one metal, and made a large imaginary one real in another.", "The remaining notes are on the crystal's structure and ground state.", "r²SCAN+U can choose the wrong magnetic order, or give one to a crystal that really has none."], "caution": "Some of these results are doubtful; see the notes after them.", "values": {"lines_allowed_by_symmetry": 9, "strongest_line_cm-1": null, "strongest_line_percent_of_area": null, "strongest_line_efficiency_1e-9_per_cm_per_sr": null, "total_efficiency_1e-9_per_cm_per_sr": null, "lines": [{"frequency_cm-1": 101, "symmetry": "A1g", "kinetic_energy_and_motion": "Ba 95%"}, {"frequency_cm-1": 103, "symmetry": "Eg", "kinetic_energy_and_motion": "Ba 96%"}, {"frequency_cm-1": 179, "symmetry": "Eg", "kinetic_energy_and_motion": "O 74%, Nb 23%"}, {"frequency_cm-1": 264, "symmetry": "A1g", "kinetic_energy_and_motion": "Nb 77%, O 18%"}, {"frequency_cm-1": 299, "symmetry": "Eg", "kinetic_energy_and_motion": "Nb 60%, O 39%"}, {"frequency_cm-1": 358, "symmetry": "Eg", "kinetic_energy_and_motion": "O 88%"}, {"frequency_cm-1": 410, "symmetry": "A1g", "kinetic_energy_and_motion": "O 85%"}, {"frequency_cm-1": 601, "symmetry": "Eg", "kinetic_energy_and_motion": "O 98%; stretches Nb–O and Mo–O"}, {"frequency_cm-1": 735, "symmetry": "A1g", "kinetic_energy_and_motion": "O 97%; stretches Nb–O and Mo–O"}], "optical_modes_by_where_symmetry_allows_them": {"Raman": "4A1g + 5Eg", "infrared": "7A2u + 9Eu", "neither Raman nor infrared": "2A1u + A2g"}}, "structure": {"cell": {"a": 5.81, "c": 7.125}, "sites": [["Ba", "1a", 0, 0, 0], ["Ba", "2d", "1/3", "2/3", 0.3366], ["Nb", "2d", "1/3", "2/3", 0.8311], ["Mo", "1b", 0, 0, 0.5], ["O", "3e", 0.5, 0, 0], ["O", "6i", 0.1707, 0.8293, 0.6736]], "relaxed_in": "r²SCAN+U (U = 2.7 eV on Mo)", "starting_structure": "a calculated one from the Alexandria database"}, "ground_state": {"method": "r²SCAN+U", "program": "dft", "energy_above_hull_meV_per_atom": 25, "magnetic_order": "ferromagnetic"}, "notes_on_the_results": {"notes": ["In r²SCAN+U the crystal has no gap, so any laser would be in resonance.", "A separate calculation of its harmonic spectrum, by frozen waves, found no imaginary mode at its own wavevectors.", "The remaining notes are on the crystal's structure and ground state.", "The lowest calculated mixture of competing phases rests on the fitted energy of Mo, with which that metal's compounds are usually off by 0.1 eV for each of its atoms, and seldom by over 0.3. Alloys and other metal-rich compounds of Mo are left out in r²SCAN+U, and one of them might lower the mixture.", "The Mo ions lie on a symmetry axis and, by a rough count from the net moment, may have their d level partly filled. Uniform strains that split it led to no clearly lower state, but no run started from a Jahn–Teller distortion that alternates from ion to ion. So r²SCAN+U could have missed a gap that needs such a distortion, or an order of the orbitals or charges.", "The ground state's Fermi level lies about 0.7 eV above a gap of about 0.9 eV, with 1 electron between them for every 15 atoms.", "The crystal comes out as a metal with its U, which suits insulators: a U favours moments, and an order of charges or orbitals that would open a gap can be missed."]}, "run_times": {"this_property": ["r²SCAN+U finite-difference Γ-point phonons with their ground state (15 atoms, 525 k-points, spin-polarised): 31 min on 16 vCPUs (Intel Xeon)."]}}